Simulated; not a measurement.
{"formula": "La2NiO4", "space_group": "I4/mmm", "property": "quasiparticle band gap", "method": {"name": "G₀W₀ from r²SCAN, without phonons or spin–orbit coupling, but for the values that name the coupling", "program": "VASP 6.6.1", "known_error": "In our tests on 16 magnetic insulators of 3d metals, G₀W₀ from r²SCAN missed the measured gap, mostly an optical one, by 0.35 eV on average and by 1.1 at worst, and was usually too narrow."}, "notes": ["The d orbitals of Ni are filled as in the ground state, but neither r²SCAN nor G₀W₀ has a U.", "Whether the gap is direct is judged in the zone of the magnetic cell, which is twice as large as the crystal's primitive cell and folds its bands.", "VASP gives the quasiparticle levels, in the ground state's magnetic order, and our own scripts extrapolate them in k-points and basis and interpolate them between k-points.", "The remaining notes are on the crystal's structure and ground state.", "A measured crystal that otherwise matches it is reported with a distortion to a lower symmetry, which the calculated one lacks.", "A real form can lie above another if it is made at high pressure or temperature. DFT can also misrank two forms, as r²SCAN puts rutile above anatase, and hcp Co above bcc.", "r²SCAN+U can choose the wrong magnetic order, or give one to a crystal that really has none."], "caution": "The crystal's structure or ground state is in some doubt; see the notes after the results.", "structure": {"cell": {"a": 3.887, "c": 12.508}, "sites": [["La", "4e", 0, 0, 0.3637], ["Ni", "2a", 0, 0, 0], ["O", "4c", 0, 0.5, 0], ["O", "4e", 0, 0, 0.1775]], "relaxed_in": "r²SCAN+U (U = 2.4 eV on Ni)", "starting_structure": "a calculated one from the Materials Project"}, "values": {"band_gap_eV": 2.03, "gap_type": "indirect", "least_direct_gap_eV": 2.36, "numerical_error_eV": 0.22, "band_gap_with_spin_orbit_eV": 2.01, "band_gap_in_r²SCAN_eV": 1.2, "quasiparticle_weight_at_valence_top": 0.71, "quasiparticle_weight_at_conduction_bottom": 0.81}, "measured": ["Measured: band gap 4.0 eV (K2NiF4 type)."], "ground_state": {"method": "r²SCAN+U", "program": "our DFT code", "energy_above_hull_meV_per_atom": 16, "band_gap_eV": 1.73, "magnetic_order": "antiferromagnetic"}, "notes_on_the_results": {"notes": ["By their charge within the atoms' spheres, at the nearest k-points that were calculated, the states at the top are 51% Ni d and 36% O p, and those at the bottom 32% La d. At the bottom, most of the charge lies between the spheres. At the k-points that were calculated, the lowest empty level with 35% or more of its charge in d orbitals lies 1.17 eV above the bottom. It has 79% in them, with most on Ni. In r²SCAN that margin is 1.00 eV. The bands are mixed, so counting d levels from another share moves G₀W₀'s margin, to 0.00 eV from 30%. In these runs r²SCAN's own gap is 1.20 eV. The electrons' permittivity ε∞, in the RPA on r²SCAN's orbitals, is 5.1 on the finest mesh. The quasiparticles' weights Z are 0.71 at the top and 0.81 at the bottom.", "Convergence: meshes of 8 and 15 k-points, with the screening and the empty bands cut off at 100 eV, put the two edge states 1.74 eV apart. Extrapolating the mesh changes that by 0.00 eV, and extrapolating the basis by +0.29 eV. These steps are numerical, and only their sum is G₀W₀'s gap. The basis's effect was found on a coarse mesh, with cutoffs of up to 310 eV, and carried to these states by a fit on their orbitals. The gap's numerical error is about ±0.22 eV, mostly from the basis.", "With spin–orbit coupling and the spins along c, the gap is 2.01 eV. The shifts are those of like states in self-consistent r²SCAN+U, at the edges' k-points and others near them in energy. That run has a U of 4 eV, starts from the collinear filling of the d orbitals, and tries no other.", "The remaining notes are on the crystal's structure and ground state.", "Another structure of this formula, a measured one (COD 1006044) in space group Cmce, lies 6 meV per atom below the crystal."]}, "run_times": {"this_property": ["Our DFT code, r²SCAN+U single point with band energies (14 atoms, 200 k-points, bands at 5 k-points, spin-polarised): 9 s on 16 vCPUs (AMD EPYC)."]}}